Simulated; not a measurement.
{"formula": "Y5SeS5", "space_group": "C2/m", "property": "electric field gradients and quadrupole couplings", "method": {"name": "r²SCAN", "program": "dft", "known_error": "In our tests on 74 crystals, 83 quadrupole couplings of various elements lay typically 10% from the measured ones, and within 25% four times in five, though small ones can be far off."}, "notes": ["The gradients are for atoms at rest. Vzz is the tensor's principal value of largest size. A coupling is the size of eQVzz/h, for the isotope's tabulated quadrupole moment Q (Stone, IAEA, INDC(NDS)-0833, 2021). A site's number counts its element's sites in the structure's order."], "caution": "Some of these results are doubtful; see the notes after them.", "structure": {"cell": {"a": 12.426, "b": 5.556, "c": 7.875, "beta": 108.24}, "sites": [["Y", "2a", 0, 0, 0], ["Y", "4i", 0.3322, 0, 0.6561], ["Y", "4i", 0.3378, 0, 0.1794], ["Se", "2b", 0, 0.5, 0], ["S", "2d", 0, 0.5, 0.5], ["S", "4i", 0.1666, 0, 0.3314], ["S", "4i", 0.1723, 0, 0.8413]], "relaxed_in": "r²SCAN", "starting_structure": "a calculated one from the Alexandria database"}, "values": {"sites": {"Y1": {"Vzz_1e21_V_per_m2": -1.35, "asymmetry": 0.1}, "Y2": {"Vzz_1e21_V_per_m2": -0.68, "asymmetry": 0.59}, "Y3": {"Vzz_1e21_V_per_m2": 2.75, "asymmetry": 0.35}, "Se": {"Vzz_1e21_V_per_m2": 1.34, "asymmetry": 0.28}, "S1": {"Vzz_1e21_V_per_m2": -2.89, "asymmetry": 0.39, "Vzz_axis": "along b", "isotope": "33S", "quadrupole_coupling_size_MHz": 4.85, "highest_NQR_line_MHz": 2.49}, "S2": {"Vzz_1e21_V_per_m2": -1.59, "asymmetry": 0.1, "Vzz_axis": "towards a neighbouring Y", "isotope": "33S", "quadrupole_coupling_size_MHz": 2.68, "highest_NQR_line_MHz": 1.34}, "S3": {"Vzz_1e21_V_per_m2": -1.82, "asymmetry": 0.12, "Vzz_axis": "towards a neighbouring Y", "isotope": "33S", "quadrupole_coupling_size_MHz": 3.05, "highest_NQR_line_MHz": 1.53}}}, "ground_state": {"method": "r²SCAN", "program": "dft", "energy_above_hull_meV_per_atom": 33, "magnetic_order": "none"}, "notes_on_the_results": {"notes": ["By Löwdin's projections, S1's p orbital along the axis of Vzz holds 1.67 electrons, and the two across it 1.57 each on average; S2's p orbital along the axis of Vzz holds 1.61 electrons, and the two across it 1.58 each on average; S3's p orbital along the axis of Vzz holds 1.63 electrons, and the two across it 1.59 each on average. These counts move charge from anions to cations, so they compare only between sites with like neighbours, and to about 0.03 electron. In our tests an imbalance of under 0.2 electron followed the gradient poorly.", "At Y1, Y2, Y3 and Se, a coarser mesh of k-points may change the gradient by up to a quarter, or by 0.04 × 10²¹ V/m² where it is small."]}, "run_times": {"this_property": ["r²SCAN single point with electric field gradients, 2 runs (11 atoms): 12 s (405 k-points) and 16 s (800 k-points) on 16 vCPUs (AMD EPYC).", "r²SCAN single point (11 atoms, 405 k-points): 17 s on 16 vCPUs (AMD EPYC).", "Together these used 12 vCPU-minutes."]}}